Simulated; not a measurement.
{"formula": "Na3MoF7", "space_group": "Cm", "property": "effective masses", "method": {"name": "r²SCAN+U without spin–orbit coupling or phonons, as the bare bands' conductivity masses, averaged over each edge's carriers at 300 K", "program": "The DFT code and BoltzTraP2 26.3.1"}, "notes": ["A carrier's mass is the harmonic mean over directions.", "The distance to the next band is the least at one k-point, among the states within 0.1 eV of the edge.", "A density-of-states mass is that of one band with both spins which would hold as many carriers.", "The moments are held in their order, which a real crystal may have lost at 300 K. Another order, even of nearly the same energy, can halve or double a heavy mass.", "Values are capped at 50 mₑ. A heavier mass is only rough, and the interpolation's noise can make it far too light.", "These masses can depend strongly on the U, and with the same U two codes differed by a quarter in one of our tests. Real carriers in such a crystal may hop as small polarons, which are left out.", "Coordinates of k are in the reciprocal axes of the conventional cell.", "The remaining notes are on the crystal's structure and ground state.", "The gap in r²SCAN+U may be too narrow, but a U on Mo or W can also open a gap in a crystal that is really a metal.", "r²SCAN+U can choose the wrong magnetic order, or give one to a crystal that really has none."], "caution": "Some of these results are doubtful; see the notes after them.", "values": {"electron_mass_mₑ": 9.5, "electron_masses_by_direction_mₑ": {"at 3° from the normal to the bc plane": 6.0, "along b": 9.7, "at 3° from c": 22}, "electron_density_of_states_mass_mₑ": 5.2, "effective_density_of_conduction_states_at_300_K_per_cm3": 3e+20, "conduction_bottom_at": "zone-boundary point k = (1, 0, −0.5)", "distance_to_the_next_conduction_band_of_its_spin_eV": 1.09, "distance_to_the_conduction_bottom_of_the_other_spin_eV": 0.81, "hole_mass_mₑ": 30, "hole_masses_by_direction_mₑ": {"along b": 22, "at 15° from c": 25, "at 15° from the normal to the bc plane": "over 50"}, "hole_density_of_states_mass_mₑ": 19, "effective_density_of_valence_states_at_300_K_per_cm3": 2e+21, "valence_top_at": "near k = (0, 0.71, 0.5)", "distance_to_the_next_valence_band_of_its_spin_eV": 0.0, "distance_to_the_valence_top_of_the_other_spin_eV": 2.13}, "structure": {"cell": {"a": 7.458, "b": 7.805, "c": 6.036, "beta": 123.75}, "sites": [["Na", "2a", 0, 0, 0], ["Na", "4b", 0.0286, 0.2718, 0.5701], ["Mo", "2a", 0.4777, 0, 0.0345], ["F", "2a", 0.1522, 0, 0.7593], ["F", "2a", 0.3571, 0, 0.2683], ["F", "2a", 0.6567, 0, 0.877], ["F", "4b", 0.1805, 0.3347, 0.3142], ["F", "4b", 0.3985, 0.2299, 0.8438]], "relaxed_in": "r²SCAN+U (U = 2.7 eV on Mo)", "starting_structure": "a calculated one from the Alexandria database"}, "ground_state": {"method": "r²SCAN+U", "program": "dft", "energy_above_hull_meV_per_atom": 1, "magnetic_order": "ferromagnetic", "kind_of_order_is_decided_in_this_method": false}, "notes_on_the_results": {"notes": ["Holes, whose edge lies at a point near k = (0, 0.71, 0.5): 22.3 mₑ along b, 25.2 at 15° from c and 58 at 15° from the normal to the bc plane, with a harmonic mean of 29.5. Their density-of-states mass, that of one band with both spins which would hold as many carriers as all their valleys do, is 18.6 mₑ. At the edge's own wavevector, the next band of its spin lies 0.10 eV lower. Among the states within 0.1 eV of the edge, that vertical distance falls to zero. The other spin's edge lies about 2.13 eV lower.", "The remaining notes are on the crystal's structure and ground state.", "The magnetic order is undecided, since the lowest states are too close to rank with confidence.", "The gap depends on the order: in r²SCAN+U and on the same k-points, another state, with opposed spins and no net moment, has a gap that is 0.07 eV wider."], "on_the_method": {"known_error": "We have no test on magnets or on bands as narrow as its electrons' and holes', whose masses depend strongly on the functional and the U, and whose real carriers often hop as small polarons."}}, "run_times": {"this_property": ["r²SCAN+U single point with band energies, 5 runs (11 atoms, 294 k-points, spin-polarised): from 19 s (bands at 120 k-points) to 82 s (bands at 320 k-points) on 16 vCPUs, summing to 3.2 min.", "BoltzTraP2, band interpolation and Boltzmann transport (11 atoms, 3 bands, 200 irreducible k-points): 4 s on 4 vCPUs (Intel Xeon).", "Together these used 52 vCPU-minutes."]}}